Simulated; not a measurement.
{"formula": "MnPt9Sb2", "space_group": "P4/mmm", "property": "orbital make-up of the electronic states", "method": {"name": "r²SCAN, with Löwdin's projections of the states", "program": "our DFT code", "known_error": "In our tests on 61 crystals, our DFT code and VASP agreed within 0.05 eV on a centre and 1 point on a share nine times in ten, but another choice of orbitals often changes a share by 10 to 60% of itself, and typically moves a centre by 0.1 eV, or by 0.3 for an early metal's d and 0.7 for a metal's p."}, "notes": ["Our DFT code projects the states on free atoms' orbitals, made orthogonal by Löwdin's method, and our own script averages over energy, so counts and shares are approximate.", "A shell's centre is the mean energy of the middle 80% of its filled states, over all its element's atoms, and its marks are the means around their 10% and 90% points. Its count includes its share of the bonds, so a formally empty shell has one too.", "Energies are from the Fermi level, and states are counted down to −12 eV, or −17 for Sb 5s and Sb 5p. A shell may have gaps between its marks, so its centre is a mean and needn't be a level. Weight in a distant band can pull a mark far out, and the centre too.", "Densities of states are of both spins, and are converged to about 5%, except beside narrow peaks and in dips. Those at the Fermi level are averaged over about 0.1 eV, so beside a steep edge they take in its tail.", "The rest of the states lies in shells that aren't named, such as most elements' outer s, or in no orbital, as between the atoms. Most metals' empty p shells aren't projected on, so their neighbours' counts and shares take in part of that weight.", "These states are calculated without spin–orbit coupling, which would split Pt 5d and Sb 5p.", "The remaining notes are on the crystal's structure and ground state.", "r²SCAN can give a metal moments that are too large, or that the real one lacks, and can choose the wrong order."], "caution": "The crystal's structure or ground state is in some doubt; see the notes after the results.", "values": {"filled_shells": {"Mn 3d": {"electrons_per_atom": 5.4, "centre_eV": -3.12, "lower_mark_eV": -5.3, "upper_mark_eV": -1.3}, "Pt 5d": {"electrons_per_atom": 9.1, "centre_eV": -3.57, "lower_mark_eV": -6.1, "upper_mark_eV": -1.2}, "Sb 5s": {"electrons_per_atom": 1.7, "centre_eV": -10.48, "lower_mark_eV": -12.6, "upper_mark_eV": -1.9}, "Sb 5p": {"electrons_per_atom": 3.0, "centre_eV": -6.09, "lower_mark_eV": -8.2, "upper_mark_eV": -2.4}}, "states_at_the_fermi_level_per_eV_per_atom": 0.36, "mean_states_per_eV_per_atom_in_ranges_from_the_fermi_level": {"−1.5 to 0 eV": 0.7, "−0.3 to 0 eV": 0.45, "0 to 0.3 eV": 0.31, "0 to 1.5 eV": 0.5}, "shares_at_the_fermi_level_percent": {"Pt 5d": 90, "Sb 5p": 6, "Mn 3d": 1, "the rest": 3}, "states_at_the_fermi_level_per_eV_per_atom_of_its_element": {"Mn 3d": 0.041, "Pt 5d": 0.43, "Sb 5s": 0.007, "Sb 5p": 0.13}}, "structure": {"cell": {"a": 3.998, "c": 12.083}, "sites": [["Mn", "1a", 0, 0, 0], ["Pt", "1c", 0.5, 0.5, 0], ["Pt", "2e", 0, 0.5, 0.5], ["Pt", "2h", 0.5, 0.5, 0.3354], ["Pt", "4i", 0, 0.5, 0.1599], ["Sb", "2g", 0, 0, 0.3204]], "relaxed_in": "r²SCAN", "starting_structure": "a calculated one from the Alexandria database"}, "ground_state": {"method": "r²SCAN", "program": "our DFT code", "energy_above_hull_meV_per_atom": 62, "magnetic_order": "ferromagnetic", "kind_of_order_is_decided_in_this_method": false}, "notes_on_the_results": {"notes": ["Within 1.5 eV of the Fermi level the density of states, per eV and atom and averaged over about 0.1 eV, is highest (1.22) at the lower end of that range. Within 1.5 eV of the Fermi level it is lowest (0.29) at +0.15 eV.", "The remaining notes are on the crystal's structure and ground state.", "The magnetic order is undecided, since the lowest states are too close to rank with confidence."]}, "run_times": {"this_property": ["Our DFT code, r²SCAN single point with density of states (12 atoms, 243 k-points, 1,734-point k-mesh for the density of states, spin-polarised): 50 s on 16 vCPUs (AMD EPYC)."]}}